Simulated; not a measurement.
{"formula": "Cu3CrSe4", "space_group": "P-43m", "property": "phonon spectrum", "method": {"name": "harmonic phonons by finite displacements in r²SCAN", "program": "The DFT code for the forces and phonopy 4.13 for the interpolation, with our own scripts for the force constants and sums", "known_error": "In our tests on crystals that r²SCAN makes magnetic metals, the highest optical frequency at Γ, without any longitudinal shift, was typically 4% from the measured one and at worst 19% (12 crystals), but it gave a stable ferromagnet (hcp Co) a large imaginary mode in two programs."}, "notes": ["The force constants are from frozen waves at 4 distinct wavevectors, on a superlattice that is at least 11 Å across.", "The electrons are smeared by 0.15 eV, which weakens any anomaly that comes from the Fermi surface.", "The sums over the modes are given whether or not the crystal survives to each temperature, and leave out anharmonicity, thermal expansion, the electrons' part and the spins' part.", "The k-points can move a metal's low modes far: in our tests a denser mesh raised one by half in one metal, and made a large imaginary one real in another.", "An instability that the Fermi surface causes between the calculated wavevectors could be missed, as could a weak one to a uniform strain.", "The Debye temperature is that of a Debye spectrum with the same mean frequency, and can lie far from the usual one, which rests on the sound waves.", "The dispersion's lines are in the reciprocal axes of the conventional cell, and run from Γ up to the wave that doubles the primitive cell. A point with * is interpolated, which is least sure for the lowest branches, and can make a real mode imaginary.", "The remaining notes are on the crystal's structure and ground state.", "Without a U, r²SCAN can turn an insulating sulfide or selenide with moments into a metal, as r²SCAN did GaV₄S₈ in our tests, though most such metals had no gap in HSE06 either.", "r²SCAN can give a metal moments that are too large, or that the real one lacks, and can choose the wrong order."], "values": {"has_imaginary_modes": false, "highest_frequency_cm-1": 328, "optical_frequencies_at_gamma_cm-1": [69, 69, 69, 127, 127, 127, 156, 156, 156, 184, 184, 194, 194, 194, 208, 209, 209, 209, 323, 323, 323], "frequencies_at_zone_boundary_cm-1": {"X": [35, 35, 66, 66, 75, 76, 117, 127, 127, 140, 154, 154, 180, 191, 194, 194, 194, 197, 209, 209, 211, 316, 324, 324], "M": [37, 61, 67, 67, 80, 80, 94, 129, 130, 142, 142, 158, 186, 191, 191, 194, 198, 198, 203, 205, 208, 316, 316, 328], "R": [43, 43, 43, 83, 83, 83, 91, 91, 151, 151, 151, 152, 191, 191, 191, 193, 199, 199, 199, 203, 203, 319, 319, 319]}, "dispersion_cm-1": {"(ζ, 0, 0)": {"ζ = 0": [0, 0, 0, 69, 69, 69, 127, 127, 127, 156, 156, 156, 184, 184, 194, 194, 194, 208, 209, 209, 209, 323, 323, 323], "ζ = 1/8*": [13, 13, 25, 69, 69, 70, 127, 127, 127, 153, 156, 156, 183, 185, 194, 194, 195, 205, 209, 209, 211, 322, 323, 323], "ζ = 1/4*": [24, 24, 49, 68, 68, 72, 125, 127, 127, 147, 156, 156, 182, 188, 194, 194, 196, 200, 209, 209, 212, 320, 323, 323], "ζ = 3/8*": [32, 32, 67, 67, 67, 74, 121, 127, 127, 142, 155, 155, 181, 190, 194, 194, 196, 197, 209, 209, 212, 317, 324, 324], "ζ = 1/2": [35, 35, 66, 66, 75, 76, 117, 127, 127, 140, 154, 154, 180, 191, 194, 194, 194, 197, 209, 209, 211, 316, 324, 324]}, "(ζ, ζ, 0)": {"ζ = 0": [0, 0, 0, 69, 69, 69, 127, 127, 127, 156, 156, 156, 184, 184, 194, 194, 194, 208, 209, 209, 209, 323, 323, 323], "ζ = 1/8*": [19, 23, 32, 68, 69, 71, 125, 127, 128, 152, 155, 156, 184, 185, 194, 194, 195, 203, 209, 209, 211, 322, 322, 323], "ζ = 1/4*": [37, 41, 56, 64, 69, 74, 117, 127, 130, 145, 150, 156, 184, 188, 194, 196, 196, 197, 208, 209, 210, 320, 320, 325], "ζ = 3/8*": [43, 52, 64, 67, 73, 77, 104, 128, 131, 143, 145, 157, 185, 190, 192, 194, 197, 197, 206, 206, 209, 317, 317, 327], "ζ = 1/2": [37, 61, 67, 67, 80, 80, 94, 129, 130, 142, 142, 158, 186, 191, 191, 194, 198, 198, 203, 205, 208, 316, 316, 328]}, "(ζ, ζ, ζ)": {"ζ = 0": [0, 0, 0, 69, 69, 69, 127, 127, 127, 156, 156, 156, 184, 184, 194, 194, 194, 208, 209, 209, 209, 323, 323, 323], "ζ = 1/8*": [26, 26, 37, 67, 70, 70, 125, 125, 130, 152, 152, 156, 185, 185, 194, 195, 195, 202, 209, 209, 211, 322, 322, 322], "ζ = 1/4*": [44, 44, 59, 65, 72, 72, 116, 116, 136, 147, 147, 155, 187, 187, 195, 196, 196, 196, 207, 207, 207, 320, 321, 321], "ζ = 3/8*": [47, 47, 49, 76, 76, 79, 101, 101, 145, 149, 149, 154, 190, 190, 191, 198, 198, 198, 199, 205, 205, 319, 319, 319], "ζ = 1/2": [43, 43, 43, 83, 83, 83, 91, 91, 151, 151, 151, 152, 191, 191, 191, 193, 199, 199, 199, 203, 203, 319, 319, 319]}}, "density_of_states": {"bin_width_cm-1": 20, "percent_of_modes": [0, 3, 9, 13, 2, 4, 7, 13, 0, 25, 13, 0, 0, 0, 0, 6, 7]}, "mean_frequency_cm-1": 163, "mean_frequency_by_element_cm-1": {"Cu": 138, "Cr": 258, "Se": 158}, "debye_temperature_of_the_mean_frequency_K": 313, "widest_gap_cm-1": 103, "branch_groups": [{"branches": 6, "range_cm-1": [0, 83], "kinetic_energy_percent": {"Se": 50, "Cu": 45}}, {"branches": 6, "range_cm-1": [91, 158], "kinetic_energy_percent": {"Cu": 51, "Se": 39}}, {"branches": 9, "range_cm-1": [180, 212], "kinetic_energy_percent": {"Se": 65, "Cu": 35}}, {"branches": 3, "range_cm-1": [315, 328], "kinetic_energy_percent": {"Cr": 69, "Se": 28}}], "zero_point_energy_meV_per_atom": 30.3, "vibrational_free_energy_meV_per_atom": {"50 K": 29, "100 K": 25, "200 K": 4, "298 K": -28, "600 K": -168, "1000 K": -414}, "vibrational_entropy_J_per_K_mol_atoms": {"50 K": 4.8, "100 K": 13.1, "200 K": 26.5, "298 K": 35.5, "600 K": 52.4, "1000 K": 65.0}, "isochoric_heat_capacity_J_per_K_mol_atoms": {"50 K": 8.0, "100 K": 16.1, "200 K": 21.9, "298 K": 23.4, "600 K": 24.6, "1000 K": 24.8}, "isochoric_specific_heat_at_298_K_J_per_g_K": 0.336, "mean_on_site_force_constant_N_per_m": {"Cu": 85, "Cr": 232, "Se": 141}, "rms_displacement_along_one_axis_at_298_K_Å": {"Cu": 0.126, "Cr": 0.095, "Se": 0.109}, "rms_displacement_along_one_axis_at_0_K_Å": {"Cu": 0.051, "Cr": 0.042, "Se": 0.044}}, "structure": {"cell": {"a": 5.595}, "sites": [["Cu", "3c", 0, 0.5, 0.5], ["Cr", "1b", 0.5, 0.5, 0.5], ["Se", "4e", 0.2587, 0.2587, 0.2587]], "relaxed_in": "r²SCAN", "starting_structure": "a calculated one, made by putting other elements into a structure from the Materials Project or the Crystallography Open Database and relaxing it with the learned potential PET-OMat"}, "ground_state": {"method": "r²SCAN", "program": "dft", "energy_above_hull_meV_per_atom": 45, "magnetic_order": "ferromagnetic"}, "notes_on_the_results": {"notes": ["The zone's boundary is listed only where a wave doubles the cell. The softest mode there has 55% of its kinetic energy on Se and 37% on Cu, and moves the atoms mostly across the wavevector. Cu moves furthest.", "The forces are those of its calculated ferromagnetic order at 0 K."]}, "run_times": {"this_property": ["r²SCAN single point (8 atoms, 864 k-points, spin-polarised): 52 s on 4 vCPUs (AMD EPYC).", "r²SCAN single point, 15 runs (spin-polarised): from 78 s (8 atoms, 864 k-points) to 3.6 min (16 atoms, 432 k-points) on 16 vCPUs (AMD EPYC), summing to 37 min.", "phonopy, phonon spectrum and thermal properties from given force constants (8 atoms): 1 s on 4 vCPUs (AMD EPYC).", "phonopy, phonon density of states from given force constants (8 atoms): 2 s on 4 vCPUs (AMD EPYC).", "phonopy, phonon dispersion from given force constants (8 atoms): 1 s on 4 vCPUs (AMD EPYC).", "Together these used 10 vCPU-hours."]}}